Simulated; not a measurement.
{"formula": "GdFe2Si2", "space_group": "I4/mmm", "property": "surface energy and work function", "of": {"face": "(1 0 1)", "terminations": ["Gd, with Fe at 0.91 Å beneath it as cut", "Fe, with Si at 0.49 Å beneath it as cut"]}, "method": {"name": "r²SCAN on a slab", "program": "dft", "known_error": "In our r²SCAN tests on four faces of Fe and Ni, work functions were 0.25 to 1.0 eV too low, and Fe's mean surface energy matched measurement; other magnets' are untested."}, "notes": ["The slab was started in the crystal's magnetic order, and no other was tried at the face.", "The surface stress is rough: in our test on one face of a metal, it went from 0.8 to 1.9 N/m with the mesh and the thickness.", "The moments are sizes, for each element's outermost atoms, however deep those lie. Each is within a sphere whose radius is about 0.4 of its atom's shortest bond, so a change in that bond at the face changes the value by that alone.", "The cut breaks 18.5 Gd–Fe (3.26 Å), 18.5 Gd–Si (3.00 Å), 9.2 Fe–Fe (2.74 Å) and 9.2 Fe–Si (2.40 Å) bonds per nm², for the two new faces together.", "The slab's two sides differ, so its energy and stress are their means, and any pair of numbers is in the order of the terminations.", "The slab is bare and stoichiometric. A learned potential (PET-OMat, with Tb for Gd) chose its cut and starting positions, from which r²SCAN relaxed it, with its middle held. A reconstruction may have been missed, and no other thickness was tried.", "The remaining notes are on the crystal's structure and ground state.", "r²SCAN can give a metal moments that are too large, or that the real one lacks, and can choose the wrong order."], "values": {"mean_surface_energy_J_per_m2": 1.96, "work_function_eV": [2.37, 4.42], "mean_tensile_surface_stress_averaged_over_directions_N_per_m": -0.2, "outer_atoms_move_out_from_slab_middle_A": [{"Gd": -0.18}, {"Fe": -0.39}], "moment_within_spheres_of_topmost_atoms_μB": [{"Gd": 7.08, "Fe": 2.45}, {"Gd": 7.0, "Fe": 2.52}], "their_moment_within_spheres_in_the_crystal_μB": [{"Gd": 7.08, "Fe": 2.56}, {"Gd": 7.08, "Fe": 2.56}]}, "structure": {"cell": {"a": 3.88, "c": 10.48}, "sites": [["Gd", "2a", 0, 0, 0], ["Fe", "4d", 0, 0.5, 0.25], ["Si", "4e", 0, 0, 0.3842]], "relaxed_in": "r²SCAN", "starting_structure": "a calculated one from the Materials Project", "slab": {"atoms": 15, "thickness_A": 10.9, "surface_cell": {"a": 3.88, "b": 5.91, "gamma": 109.1}}}, "ground_state": {"method": "r²SCAN", "program": "dft", "energy_above_hull_meV_per_atom": 0, "magnetic_order": "ferromagnetic"}, "notes_on_the_results": {"notes": ["Another cut of this face gives 1.97 J/m²."]}, "run_times": {"this_property": ["The learned potential PET-OMat, first guess at the structure, which DFT may not use (5 atoms): 7 s on 4 vCPUs (Intel Xeon).", "The learned potential PET-OMat, screening and relaxations of candidate slabs, 3 runs (at most 96 atoms): from 18 s (1 face) to 2.6 min (13 faces) on 16 vCPUs, summing to 3.8 min.", "r²SCAN relaxation in a fixed cell, 5 runs (spin-polarised, cell with vacuum): from 62 s (15 atoms, 100 k-points, 5 steps) to 4.4 min (25 atoms, 50 k-points, 6 steps) on 16 vCPUs (Intel Xeon), summing to 12 min.", "r²SCAN single point, 8 runs (spin-polarised): from 40 s (5 atoms, 3,528 k-points) to 3.6 min (25 atoms, 98 k-points, cell with vacuum) on 16 vCPUs (Intel Xeon), summing to 15 min.", "r²SCAN single point, 2 runs (5 atoms, spin-polarised): 2.4 min (2,548 k-points) and 4.3 min (2,450 k-points) on 4 vCPUs (Intel Xeon).", "Together these used 8.6 vCPU-hours.", "These runs were for 5 cuts of its faces together."]}}